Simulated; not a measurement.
{"formula": "Na2[B(OH)4]Cl", "space_group": "P4/nmm", "property": "electronic permittivity and Born charges", "method": {"name": "HSE06 perturbation theory, with the ions held, on the structure from r²SCAN", "program": "dft", "known_error": "In our tests of HSE06 on 19 crystals without moments, the electronic permittivity was typically 2% from the measured one, and at worst 35% too low, but no tested crystal was molecular or hydrogen-bonded."}, "notes": ["The indices and the reflectance, at normal incidence, hold well below the gap and above the vibrations, and the polarisability is by Clausius and Mossotti's relation. A single permittivity is a mean over directions, and the single index and the reflectance follow from the mean electronic permittivity. The principal indices are listed lowest first, and the birefringence is their spread.", "Tensors have x along a and y in the plane of a and b, and a Born tensor is that of the atom at its site's listed position, with a row for each direction of the field.", "The structure's stability wasn't tested in HSE06.", "The remaining notes are on the crystal's structure and ground state.", "The gap in r²SCAN is typically 20 to 30% too narrow, by our tests."], "structure": {"origin_choice": 2, "cell": {"a": 7.222, "c": 4.799}, "sites": [["Na", "4d", 0, 0, 0], ["H", "8i", 0.25, 0.0195, 0.4348], ["B", "2b", 0.75, 0.25, 0.5], ["O", "8i", 0.25, 0.5871, 0.3125], ["Cl", "2c", 0.25, 0.25, 0.7627]], "relaxed_in": "r²SCAN", "starting_structure": "a measured one from the Crystallography Open Database"}, "values": {"electronic_permittivity": 2.28, "refractive_index": 1.51, "principal_refractive_indices": [1.499, 1.513, 1.513], "birefringence": 0.015, "reflectance_below_the_gap": 0.041, "electronic_polarisability_Å3_per_formula_unit": 8.91, "electronic_permittivity_tensor": [[2.29, 0, 0], [0, 2.29, 0], [0, 0, 2.25]], "born_charges_e": [{"site": "Na", "mean": 1.1, "tensor": [[1.07, 0.05, -0.05], [0.05, 1.07, -0.05], [-0.06, -0.06, 1.14]]}, {"site": "H", "mean": 0.44, "tensor": [[0.36, 0, 0], [0, 0.58, 0.19], [0, 0.18, 0.39]]}, {"site": "B", "mean": 2.13, "tensor": [[2.32, 0, 0], [0, 2.32, 0], [0, 0, 1.74]]}, {"site": "O", "mean": -1.25, "tensor": [[-1.06, 0, 0], [0, -1.58, -0.36], [0, -0.31, -1.11]]}, {"site": "Cl", "mean": -1.09, "tensor": [[-1.07, 0, 0], [0, -1.07, 0], [0, 0, -1.12]]}]}, "measured": ["Measured: refractive index 1.519 (at 589 nm, in the basal plane).", "Measured: refractive index 1.519 (teepleite, at 589 nm, in the basal plane)."], "ground_state": {"method": "r²SCAN", "program": "dft", "energy_above_hull_meV_per_atom": 0, "magnetic_order": "none"}, "run_times": {"this_property": ["HSE06 single point (24 atoms, 8 k-points): 14 s on 16 vCPUs (Intel Xeon).", "HSE06 DFPT permittivity and Born charges with their ground state (24 atoms, 8 k-points, further k-points of its own for the field's response): 32 s on 16 vCPUs (Intel Xeon).", "Together these used 12 vCPU-minutes."]}}